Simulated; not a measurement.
{"subject": "A step of wet etching: the Ga–As bond of Ga(OH)₂(H₂O)–AsH₂, attacked in water by HF₂⁻, with 3 further water molecules", "context": "The cluster is a free molecule that stands for one site of GaAs, with no lattice to hold it. A metal starts with at most four neighbours here, fewer than it has in many solids, and so may react far more easily than its film. Its levels include its uptake of water, which is taken to be fast, so they aren't like for like with a nonmetal's. It can take up only the case's own few waters, which it shares with any second metal, so it may still have too few. The etchant is met in buffered and dilute HF. Clusters and etchants are crossed systematically, so this needn't be a workable etch, and one step's rate isn't a film's etch rate.", "cluster_smiles": "[OH][Ga:1]([OH])(<-[OH2])[AsH2:2]", "etchant_smiles": "[F-:3].F", "numbered_atoms": "1 is the centre, 2 leaves it, and 3 or an atom like it attacks. Protons on N, O, S and halogens are free to move, so the names are of the starting forms.", "total_charge": -1, "method": {"search": "A learned potential (OrbMol-v2), with a correction for the solvent that we fitted to DFT, searched at random for the complexes, intermediates and saddles, with protons passing directly or by way of the other molecules. It kept only paths on which the named etchant breaks the named bond, though a water may bind the centre too, and which leave the cluster's other bonds whole. So an attack by another of the molecules, on another bond or on a capping group may be faster. Most of that search ran on a quicker network that we taught to copy the potential, which then refined the lowest. A second search tried more of the waters on each metal, and other ways of sharing them and their protons, at the minima and saddles of the likelier paths, and a third did so again at those that then seemed to decide the barrier. DFT converged those that seemed clearly lower, and ωB97M-V chose among them. B3LYP-D4 binds each of a metal's ligands about 10 kJ/mol more weakly than ωB97M-V. That, and its liking for H₃O⁺, were then allowed for in choosing those forms, the paths and the side wells. All structures are closed shells, so no path by way of radicals, or of the solid's own electrons and holes, was searched.", "structures_and_vibrations": "B3LYP-D4 in PySCF, in a C-PCM continuum of water with SMD's radii (but at least 2 Å for metals), then converged the lowest candidates, followed each saddle downhill to both its ends by relaxations in short steps, and gave the vibrations, by differences of its forces. Its basis is def2-SVP on H to F, and def2-TZVP on heavier atoms without the main groups' f functions, with diffuse functions on N, chalcogens and halogens. Every structure, vibration and energy here is from DFT or beyond. ", "energies": "Final energies are single points by PySCF, in the def2-TZVPD basis with density fitting, in SMD's continuum of water at 25 °C, with SMD18's radii for Br and I and at least 2 Å for each metal. Elements past Kr have def2's scalar-relativistic core potentials, and there is no other relativity, no spin–orbit coupling and no counterpoise correction. The second continuum is C-PCM, with 1.2 times the van der Waals radii (1.32 Å for H, and at least 2.4 Å for metals) and no surface tensions. The values in a vacuum are on the same structures. There most ions with two or more negative charges don't bind their last electrons, which only the basis holds in. CCSD(T) is a composite estimate of its basis limit in a vacuum, with ωB97M-V's solvation energy added: Hartree–Fock in quadruple zeta, MP2's correlation extrapolated from triple and quadruple zeta (both by PySCF), and Psi4's DLPNO-CCSD(T) less its local MP2 in triple zeta, with its normal cut-offs, but for a tight one on pairs and looser ones on triples. The bases are jun-cc-pV(n+d)Z for H, B to F and Al to Cl, cc-pwCVnZ for the d block, and aug-cc-pwCVnZ less its highest diffuse shell for the heavier p block, with core potentials from Cu on. The d block's outer cores and the heavier p block's d shells are correlated, and other cores are frozen. On 14 small reactions of ours, the local approximation was 0.014 eV (0.6% of their mean size) from canonical CCSD(T) on average, and at most 0.04 eV (3%), and bound every complex a little too weakly.", "charges_and_bond_orders": "Charges, Wiberg's bond orders (both in intrinsic atomic orbitals) and frontier levels are ωB97M-V's in SMD. Atoms are numbered by their lines in that point's own structure, and angles are in degrees.", "free_energies": "A free energy adds to each method's energy the zero-point and thermal terms of a rigid rotor and harmonic oscillator, with Grimme's free-rotor entropy for soft modes, at 1 mol/L. Each state is the lowest arrangement that was found for it, with no symmetry number or entropy of conformers, so values are for one bond. Changes of conformer and of hydrogen bonds, the moves of protons away from an intermediate's centre or within the reactants' and products' complexes, and a metal's uptake of water are all taken to be fast.", "barriers_and_rates": "The barrier is the largest rise in free energy along the path, from the separate reactants, their complex, or any intermediate that is reached before that rise's top. B3LYP-D4, with estimated thermal terms, judges which minima off the path are so reached. But where such a minimum seemed deep enough to raise the barrier, and its way in lay within about 30 kJ/mol of that top, ωB97M-V at 25 °C settles it for all methods. Every method's barrier is along the path that is lowest by ωB97M-V, which needn't be its own lowest. Rates are Eyring's, with no tunnelling or recrossing. The continuum is that of pure water at 25 °C at every temperature, which is a rough stand-in for a hot or concentrated bath, and its own entropy is counted in the energy. Bringing molecules together costs a gas's entropy here, so a barrier from the separate reactants probably grows too fast with temperature, by roughly 15 kJ/mol in 100 K, and these rates give no reliable activation energy."}, "known_errors": "These calculations missed their check against measurements, in every method. On 31 measured rates of molecules in water, ωB97M-V's barriers are 13 kJ/mol (17%) off on average, which is over a hundredfold in rate. It orders 49 of 53 clearly different pairs of molecules' rates rightly, but its differences are about as far off as the measured ones are large. Against 19 etch rates of Si, Ge and their compounds, each taken as one site's barrier, it's 27 kJ/mol (30%) off, and orders only 16 of 21 clear pairs rightly, so it doesn't predict selectivities. Its 22 activation energies are 30 kJ/mol (51%) too low on average. No molecule tested an oxidation, fluoride's attack on Si, or any bond of Si or Ge but Si–O, and nothing tested HfO₂, ZrO₂, a low-k film or any III–V compound but AlN. For metals, ωB97M-V's barriers are 15 kJ/mol (29%) too low on average for eight exchanges on dissolved Al and Ga. Against nine etch rates of metals' oxides they are 44 (54%) too low, and order only 8 of 14 clear pairs rightly. In our own tests, three new searches in place of the one, with an earlier and less thorough way of following them up, moved 102 barriers by 4 kJ/mol (6%) on average, 13 of them by over 10, and by at most 26. Converging and vibrating the structures again in a triple-zeta basis on every atom moved 21 smaller cases' barriers by 1.2 kJ/mol (1.4%) on average, and by at most 4. The forces leave out the grid's response. Adding it, on a finer grid, moved 34 structures' free energies by 0.3 kJ/mol on average (0.4% of a typical barrier), and by at most 3.", "separate_reactants": {"about": "The zero of every level is the cluster alone at 1 mol/L, and the etchant together with its waters at 1 mol/L, each in the continuum. Its metal has taken up no more water there, so the other levels include any that it then binds. The etchant's waters are arranged as in a further search, for forms with fewer hydrogen bonds, whose softer vibrations lower the free energy. ", "cluster": {"centre": "Ga2", "centre's_charge": 1.08, "centre's_neighbours": [{"atoms": "Ga2–As5", "group": "AsH₂, which leaves", "length_ang": 2.428, "bond_order": 0.95, "charge": -0.14}, {"atoms": "Ga2–O1", "group": "OH", "length_ang": 1.856, "bond_order": 0.68, "charge": -0.94, "hydrogen_bonds_accepted": 0, "angle_from_the_leaving_atom": 122}, {"atoms": "Ga2–O3", "group": "OH₂", "length_ang": 2.097, "bond_order": 0.33, "charge": -0.68, "hydrogen_bonds_accepted": 0, "angle_from_the_leaving_atom": 106}, {"atoms": "Ga2–O4", "group": "OH", "length_ang": 1.854, "bond_order": 0.68, "charge": -0.94, "hydrogen_bonds_accepted": 0, "angle_from_the_leaving_atom": 123}], "highest_filled_eV": -8.891, "lowest_empty_eV": 0.555}, "etchant_with_its_waters": {"molecules": "HF₂⁻ + 3 H₂O", "highest_filled_eV": -11.33, "imaginary_modes_counted_as_real_per_cm": ["52i"]}}, "mechanism": "binding first: the metal takes a new group, beside its waters or in place of one, and the bond breaks afterwards", "lowest_path_found": [{"point": "the reactants' complex", "molecules": "AsGaH₇O₃⁺ + 2 F⁻ + 3 H₂O", "free_energy_at_25_C_kJ_per_mol": {"ωB97M-V": 7.1, "PBE0-D3(BJ)": -2.7, "r²SCAN-D4": -10.7, "LC-ωPBE-D3(BJ)": 7.1, "ωB97M-V in C-PCM": 0.7}, "energy_without_thermal_terms_by_ωB97M-V_kJ_per_mol": -82.5, "centre": "Ga2", "centre's_charge": 1.08, "centre's_neighbours": [{"atoms": "Ga2–As5", "group": "AsH₂, which leaves", "length_ang": 2.419, "bond_order": 0.98, "charge": -0.11}, {"atoms": "Ga2–O1", "group": "OH₂", "length_ang": 1.981, "bond_order": 0.43, "charge": -0.73, "hydrogen_bonds_accepted": 0, "angle_from_the_leaving_atom": 113}, {"atoms": "Ga2–O3", "group": "OH", "length_ang": 1.847, "bond_order": 0.71, "charge": -0.93, "hydrogen_bonds_accepted": 0, "angle_from_the_leaving_atom": 126}, {"atoms": "Ga2–O4", "group": "OH₂", "length_ang": 1.946, "bond_order": 0.48, "charge": -0.75, "hydrogen_bonds_accepted": 0, "angle_from_the_leaving_atom": 113}]}, {"point": "saddle 1", "what": "Between the two ends of its descents, Ga2–F6 forms.", "unstable_mode_per_cm": "100i", "that_mode_mostly_changes": ["Ga2–F6"], "free_energy_at_25_C_kJ_per_mol": {"ωB97M-V": 38.2, "PBE0-D3(BJ)": 33.0, "r²SCAN-D4": 23.2, "LC-ωPBE-D3(BJ)": 39.3, "ωB97M-V in C-PCM": 30.2}, "energy_without_thermal_terms_by_ωB97M-V_kJ_per_mol": -45.9, "centre": "Ga2", "centre's_charge": 1.05, "centre's_neighbours": [{"atoms": "Ga2–As5", "group": "AsH₂, which leaves", "length_ang": 2.423, "bond_order": 0.96, "charge": -0.12}, {"atoms": "Ga2–O1", "group": "OH", "length_ang": 1.852, "bond_order": 0.69, "charge": -0.95, "hydrogen_bonds_accepted": 0, "angle_from_the_leaving_atom": 129}, {"atoms": "Ga2–O3", "group": "OH₂", "length_ang": 1.996, "bond_order": 0.44, "charge": -0.74, "hydrogen_bonds_accepted": 0, "angle_from_the_leaving_atom": 107}, {"atoms": "Ga2–O4", "group": "OH₂", "length_ang": 1.979, "bond_order": 0.44, "charge": -0.72, "hydrogen_bonds_accepted": 0, "angle_from_the_leaving_atom": 115}, {"atoms": "Ga2–F6", "group": "F", "length_ang": 2.667, "bond_order": 0.13, "charge": -0.68, "hydrogen_bonds_accepted": 2, "angle_from_the_leaving_atom": 85}]}, {"point": "intermediate 1", "what": "an intermediate with the bond whole, and a new group other than water on the metal", "molecules": "AsGaH₅O₂F + F⁻ + 4 H₂O", "free_energy_at_25_C_kJ_per_mol": {"ωB97M-V": -10.3, "PBE0-D3(BJ)": -16.9, "r²SCAN-D4": -24.0, "LC-ωPBE-D3(BJ)": -6.2, "ωB97M-V in C-PCM": -23.2}, "energy_without_thermal_terms_by_ωB97M-V_kJ_per_mol": -98.5, "centre": "Ga2", "centre's_charge": 1.1, "centre's_neighbours": [{"atoms": "Ga2–As5", "group": "AsH₂, which leaves", "length_ang": 2.423, "bond_order": 0.97, "charge": -0.12}, {"atoms": "Ga2–O1", "group": "OH₂", "length_ang": 1.956, "bond_order": 0.47, "charge": -0.74, "hydrogen_bonds_accepted": 0, "angle_from_the_leaving_atom": 111}, {"atoms": "Ga2–O4", "group": "OH", "length_ang": 1.869, "bond_order": 0.63, "charge": -0.9, "hydrogen_bonds_accepted": 1, "angle_from_the_leaving_atom": 124}, {"atoms": "Ga2–F6", "group": "F", "length_ang": 1.865, "bond_order": 0.52, "charge": -0.63, "hydrogen_bonds_accepted": 1, "angle_from_the_leaving_atom": 114}]}, {"point": "saddle 2", "what": "Between the two ends of its descents, H17 moves from F7 to As5.", "unstable_mode_per_cm": "497i", "that_mode_mostly_changes": ["F7–H17", "As5–H17"], "free_energy_at_25_C_kJ_per_mol": {"ωB97M-V": 55.8, "PBE0-D3(BJ)": 44.5, "r²SCAN-D4": 37.7, "LC-ωPBE-D3(BJ)": 43.7, "ωB97M-V in C-PCM": 58.2}, "energy_without_thermal_terms_by_ωB97M-V_kJ_per_mol": -19.0, "centre": "Ga2", "centre's_charge": 1.19, "centre's_neighbours": [{"atoms": "Ga2–As5", "group": "AsH₃, which leaves", "length_ang": 2.438, "bond_order": 0.79, "charge": 0.17}, {"atoms": "Ga2–O1", "group": "OH", "length_ang": 1.86, "bond_order": 0.65, "charge": -0.9, "hydrogen_bonds_accepted": 1, "angle_from_the_leaving_atom": 115}, {"atoms": "Ga2–O3", "group": "OH", "length_ang": 1.867, "bond_order": 0.61, "charge": -0.87, "hydrogen_bonds_accepted": 2, "angle_from_the_leaving_atom": 105}, {"atoms": "Ga2–F6", "group": "F", "length_ang": 1.844, "bond_order": 0.56, "charge": -0.65, "hydrogen_bonds_accepted": 0, "angle_from_the_leaving_atom": 112}], "other_changing_bonds": [{"atoms": "As5–H17", "length_ang": 1.645, "bond_order": 0.7}, {"atoms": "F7–H17", "length_ang": 1.338, "bond_order": 0.24}]}, {"point": "intermediate 2", "what": "an intermediate with the bond whole, and a new group other than water on the metal", "molecules": "AsGaH₇O₃F + F⁻ + 3 H₂O", "free_energy_at_25_C_kJ_per_mol": {"ωB97M-V": 22.4, "PBE0-D3(BJ)": 28.5, "r²SCAN-D4": 11.0, "LC-ωPBE-D3(BJ)": 22.9, "ωB97M-V in C-PCM": 13.3}, "energy_without_thermal_terms_by_ωB97M-V_kJ_per_mol": -55.0, "centre": "Ga2", "centre's_charge": 1.26, "centre's_neighbours": [{"atoms": "Ga2–As5", "group": "AsH₃, which leaves", "length_ang": 2.848, "bond_order": 0.37, "charge": 0.27}, {"atoms": "Ga2–O1", "group": "OH", "length_ang": 1.863, "bond_order": 0.63, "charge": -0.9, "hydrogen_bonds_accepted": 1, "angle_from_the_leaving_atom": 84}, {"atoms": "Ga2–O3", "group": "OH₂", "length_ang": 1.935, "bond_order": 0.48, "charge": -0.76, "hydrogen_bonds_accepted": 0, "angle_from_the_leaving_atom": 85}, {"atoms": "Ga2–O4", "group": "OH", "length_ang": 1.85, "bond_order": 0.69, "charge": -0.94, "hydrogen_bonds_accepted": 0, "angle_from_the_leaving_atom": 84}, {"atoms": "Ga2–F6", "group": "F", "length_ang": 1.913, "bond_order": 0.45, "charge": -0.64, "hydrogen_bonds_accepted": 1, "angle_from_the_leaving_atom": 178}]}, {"point": "saddle 3", "what": "Between the two ends of its descents, Ga2–As5 breaks.", "unstable_mode_per_cm": "28i", "that_mode_mostly_changes": ["Ga2–As5"], "free_energy_at_25_C_kJ_per_mol": {"ωB97M-V": 12.5, "PBE0-D3(BJ)": 22.4, "r²SCAN-D4": 5.5, "LC-ωPBE-D3(BJ)": 16.3, "ωB97M-V in C-PCM": 7.0}, "energy_without_thermal_terms_by_ωB97M-V_kJ_per_mol": -57.2, "note": "By ωB97M-V, with the thermal terms, it lies under a neighbouring minimum, and so is no barrier from that side.", "centre": "Ga2", "centre's_charge": 1.32, "centre's_neighbours": [{"atoms": "Ga2–As5", "group": "AsH₃, which leaves", "length_ang": 3.195, "bond_order": 0.22, "charge": 0.2}, {"atoms": "Ga2–O1", "group": "OH", "length_ang": 1.856, "bond_order": 0.62, "charge": -0.88, "hydrogen_bonds_accepted": 2, "angle_from_the_leaving_atom": 84}, {"atoms": "Ga2–O3", "group": "OH", "length_ang": 1.835, "bond_order": 0.7, "charge": -0.94, "hydrogen_bonds_accepted": 0, "angle_from_the_leaving_atom": 81}, {"atoms": "Ga2–O4", "group": "OH₂", "length_ang": 1.989, "bond_order": 0.42, "charge": -0.73, "hydrogen_bonds_accepted": 0, "angle_from_the_leaving_atom": 179}, {"atoms": "Ga2–F7", "group": "F", "length_ang": 1.82, "bond_order": 0.57, "charge": -0.63, "hydrogen_bonds_accepted": 0, "angle_from_the_leaving_atom": 81}]}, {"point": "the products' complex", "molecules": "GaH₂O₂F₂⁻ + AsH₃ + 4 H₂O", "free_energy_at_25_C_kJ_per_mol": {"ωB97M-V": -19.6, "PBE0-D3(BJ)": -12.5, "r²SCAN-D4": -25.0, "LC-ωPBE-D3(BJ)": -14.3, "ωB97M-V in C-PCM": -35.0}, "energy_without_thermal_terms_by_ωB97M-V_kJ_per_mol": -92.6, "centre": "Ga2", "centre's_charge": 1.43, "centre's_neighbours": [{"atoms": "Ga2–As5", "group": "AsH₃, which leaves", "length_ang": 3.92, "bond_order": 0, "charge": 0.12}, {"atoms": "Ga2–O1", "group": "OH", "length_ang": 1.838, "bond_order": 0.67, "charge": -0.9, "hydrogen_bonds_accepted": 1}, {"atoms": "Ga2–O3", "group": "OH", "length_ang": 1.845, "bond_order": 0.64, "charge": -0.89, "hydrogen_bonds_accepted": 1}, {"atoms": "Ga2–F6", "group": "F", "length_ang": 1.828, "bond_order": 0.57, "charge": -0.64, "hydrogen_bonds_accepted": 0}, {"atoms": "Ga2–F7", "group": "F", "length_ang": 1.843, "bond_order": 0.53, "charge": -0.62, "hydrogen_bonds_accepted": 1}], "imaginary_modes_counted_as_real_per_cm": ["18i"]}], "barrier": {"at_25_C_kJ_per_mol": {"ωB97M-V": 87.2, "PBE0-D3(BJ)": 78.2, "r²SCAN-D4": 80.0, "LC-ωPBE-D3(BJ)": 65.0, "ωB97M-V in C-PCM": 107.1}, "range_over_the_methods_kJ_per_mol": 42.1, "that_range_as_percent_of_ωB97M-V's_barrier": 48, "by_ωB97M-V_it_runs": "from intermediate 3, a side well that is reached more easily than that top, to saddle 2", "its_parts_by_ωB97M-V_kJ_per_mol": {"energy_in_a_vacuum": 172.8, "the_continuum": -66.8, "zero_point_energy": -17.8, "thermal_enthalpy": -0.3, "minus_T_times_entropy": -0.7}, "the_same_rise_by_the_structures'_B3LYP-D4_kJ_per_mol": 75.3}, "rates": [{"celsius": 25, "barrier_by_ωB97M-V_kJ_per_mol": 87.2, "log10_of_the_rate_per_second_with_1_mol_per_L_of_etchant": {"ωB97M-V": -2.5, "PBE0-D3(BJ)": -0.9, "r²SCAN-D4": -1.2, "LC-ωPBE-D3(BJ)": 1.4, "ωB97M-V in C-PCM": -6.0}}, {"celsius": 80, "barrier_by_ωB97M-V_kJ_per_mol": 87.1, "log10_of_the_rate_per_second_with_1_mol_per_L_of_etchant": {"ωB97M-V": 0.0, "PBE0-D3(BJ)": 1.3, "r²SCAN-D4": 1.0, "LC-ωPBE-D3(BJ)": 3.3, "ωB97M-V in C-PCM": -3.0}}], "other_minima": [{"point": "intermediate 3", "what": "an intermediate with the bond whole, and a new group other than water on the metal", "molecules": "AsGaH₃OF₂⁻ + 5 H₂O", "free_energy_at_25_C_kJ_per_mol": {"ωB97M-V": -31.4, "PBE0-D3(BJ)": -33.8, "r²SCAN-D4": -42.3, "LC-ωPBE-D3(BJ)": -21.2, "ωB97M-V in C-PCM": -48.9}, "energy_without_thermal_terms_by_ωB97M-V_kJ_per_mol": -125.0, "centre": "Ga2", "centre's_charge": 1.12, "centre's_neighbours": [{"atoms": "Ga2–As5", "group": "AsH₂, which leaves", "length_ang": 2.425, "bond_order": 0.97, "charge": -0.12}, {"atoms": "Ga2–O4", "group": "OH", "length_ang": 1.88, "bond_order": 0.59, "charge": -0.85, "hydrogen_bonds_accepted": 2, "angle_from_the_leaving_atom": 123}, {"atoms": "Ga2–F6", "group": "F", "length_ang": 1.87, "bond_order": 0.51, "charge": -0.62, "hydrogen_bonds_accepted": 1, "angle_from_the_leaving_atom": 113}, {"atoms": "Ga2–F7", "group": "F", "length_ang": 1.866, "bond_order": 0.51, "charge": -0.62, "hydrogen_bonds_accepted": 1, "angle_from_the_leaving_atom": 113}]}], "net_reaction": {"about": "That bond's reaction with the neutral reagent, between separate molecules in the continuum with no explicit water, each at 1 mol/L but for water, which is pure. Against eight measured equilibria, ωB97M-V's net reactions are 28 kJ/mol (109%) too favourable for the four in which HF replaces a borate's OH, and 6 (47%) off on average for the rest. Against the NBS tables (Wagman et al., J. Phys. Chem. Ref. Data 11, Suppl. 2, 1982), ωB97M-V in SMD hydrates a lone HF 14 kJ/mol (43%) too weakly, and a water 4 kJ/mol (16%) too strongly, which by itself makes the side with HF too high.", "smiles": "F + [OH][Ga]([OH])(<-[OH2])[AsH2] >> [AsH3] + [OH][Ga]([OH])(<-[OH2])[F]", "free_energy_at_25_C_kJ_per_mol": {"ωB97M-V": -44.9, "PBE0-D3(BJ)": -34.4, "r²SCAN-D4": -46.0, "LC-ωPBE-D3(BJ)": -45.8, "CCSD(T)": -40.4, "ωB97M-V in C-PCM": -43.2}, "energy_without_thermal_terms_by_ωB97M-V_kJ_per_mol": -36.1}, "other_saddles_or_held_points": {"about": "These are the structures' own B3LYP-D4 energies, with no thermal terms, above the reactants' complex. None is on the paths above.", "list": [{"between": ["intermediate 3", "intermediate 1"], "is_a_saddle": true, "energy_kJ_per_mol": 22.5, "changing_bonds_ang": ["Ga–F 2.40"]}, {"between": ["intermediate 3", "an intermediate with the bond whole, and a new group other than water on the metal"], "is_a_saddle": true, "energy_kJ_per_mol": 89.8, "changing_bonds_ang": ["O–H 1.30", "As–H 1.73"]}]}, "starts_in_the_search": 8780, "doubts": ["Some of these results are doubtful; see the notes after them."], "series": ["Ga(OH)₂(H₂O) bound to an element of group V, in which what changes is the group that leaves", "M(OH)₂(H₂O)–AsH₂, in which what changes is the element M", "Ga(OH)₂(H₂O)–AsH₂ with each etchant"], "structures_ang": {"the separate cluster": ["O 1.204 1.830 0.206", "Ga 0.105 0.478 -0.433", "O -0.895 -0.061 1.330", "O -1.271 1.436 -1.225", "As 0.986 -1.588 -1.354", "H 2.050 1.479 0.519", "H -0.441 -0.756 1.840", "H -1.039 0.674 1.952", "H -1.886 0.853 -1.692", "H 1.527 -2.030 0.004", "H -0.340 -2.316 -1.146"], "the reactants' complex": ["O 0.951 0.461 -1.105", "Ga -0.732 -0.529 -1.446", "O -1.787 0.761 -2.243", "O -1.437 -0.514 0.368", "As -0.369 -2.769 -2.283", "F -1.612 1.766 1.351", "F 0.138 -1.613 1.958", "O -0.095 0.705 3.323", "O 2.265 -0.961 0.668", "O 0.351 2.746 0.026", "H 1.525 -0.050 -0.448", "H -1.932 0.567 -3.181", "H -1.555 0.432 0.753", "H -0.820 -1.007 1.024", "H 0.928 -2.908 -1.489", "H 0.359 -2.248 -3.520", "H -0.657 1.176 2.665", "H 0.044 -0.176 2.905", "H -0.451 2.442 0.548", "H 1.474 -1.279 1.198", "H 2.628 -1.755 0.246", "H 0.015 3.383 -0.623", "H 0.769 1.369 -0.696"], "saddle 1": ["O -0.045 0.272 1.930", "Ga -0.698 -0.342 0.309", "O -0.756 -2.283 0.767", "O 0.847 -0.630 -0.893", "As -2.778 0.205 -0.808", "F -0.132 2.253 0.061", "F 1.199 -3.140 1.857", "O -2.348 3.509 0.523", "O 1.331 1.739 -1.924", "O 2.813 -1.730 0.442", "H 0.106 1.218 1.753", "H -1.550 -2.541 1.260", "H 1.140 0.217 -1.353", "H 1.652 -1.027 -0.425", "H -2.904 -1.183 -1.431", "H -2.057 0.771 -2.026", "H 0.101 -2.681 1.286", "H -3.041 2.858 0.333", "H -1.498 3.021 0.333", "H 2.228 2.071 -1.770", "H 0.776 2.076 -1.150", "H 3.358 -2.322 -0.098", "H 2.256 -2.330 1.023"], "intermediate 1": ["O -0.346 1.239 0.691", "Ga -0.417 1.269 -1.264", "O -0.738 -2.263 0.158", "O 0.157 -0.460 -1.680", "As -2.488 2.243 -2.061", "F 1.080 2.341 -1.559", "F 1.730 0.374 1.691", "O 3.279 1.280 -0.273", "O 1.422 -2.192 1.895", "O -2.259 -0.438 1.439", "H -1.090 0.678 1.063", "H 0.532 0.878 1.111", "H -0.114 -0.708 -2.577", "H 2.577 1.696 -0.815", "H -3.258 0.952 -1.787", "H -2.188 1.842 -3.504", "H -1.774 -1.201 1.019", "H -0.426 -1.643 -0.552", "H 2.774 0.910 0.491", "H 2.215 -2.615 1.533", "H 1.593 -1.211 1.825", "H -2.296 -0.644 2.385", "H 0.034 -2.328 0.769"], "saddle 2": ["O 0.502 3.182 0.065", "Ga 1.011 1.557 -0.684", "O 1.627 0.460 0.696", "O 2.115 -2.040 -0.385", "As -0.777 0.298 -1.760", "F 2.415 1.873 -1.838", "F -2.081 -1.574 0.148", "O -0.261 -3.490 0.044", "O -1.526 2.409 1.826", "O -0.663 -0.265 2.078", "H 0.154 3.790 -0.605", "H 2.328 0.866 1.229", "H 1.962 -1.157 0.027", "H 1.282 -2.539 -0.234", "H -1.720 1.271 -2.409", "H -0.221 -0.407 -2.964", "H -1.574 -0.752 -0.777", "H -0.465 -4.053 -0.718", "H -0.984 -2.813 0.064", "H -0.836 2.744 1.208", "H -1.285 1.463 1.953", "H 0.189 -0.062 1.622", "H -1.191 -0.762 1.415"], "intermediate 2": ["O -0.375 1.702 0.861", "Ga -0.870 -0.074 1.135", "O -0.176 -1.339 -0.154", "O -2.331 -0.641 2.118", "As -2.825 0.500 -0.855", "F 0.479 -0.494 2.424", "F -0.118 -0.671 -2.429", "O 0.854 1.673 -1.612", "O 3.273 0.639 -0.661", "O 2.357 -1.548 0.912", "H 1.833 -1.197 1.672", "H -2.027 -0.988 2.971", "H 2.812 -2.340 1.233", "H 0.323 1.939 1.491", "H -4.140 1.106 -0.411", "H -3.416 -0.596 -1.716", "H 0.395 1.752 -0.740", "H -0.166 -1.036 -1.220", "H 0.480 0.845 -2.001", "H 2.429 1.013 -1.008", "H -2.541 1.480 -1.971", "H 0.747 -1.596 0.081", "H 3.000 -0.129 -0.119"], "saddle 3": ["O -1.733 -0.298 0.326", "Ga 0.005 -0.951 0.331", "O 1.435 0.039 0.917", "O 0.280 -0.774 -1.632", "As -0.464 -1.193 3.482", "F 1.317 1.470 -1.614", "F 0.158 -2.757 0.497", "O 3.878 1.937 -1.884", "O -2.353 -0.636 -2.300", "O -1.056 2.325 -0.612", "H -2.169 -0.386 1.186", "H 1.641 0.683 0.213", "H -0.602 -0.751 -2.089", "H 0.720 0.147 -1.762", "H -0.684 0.043 4.340", "H 0.692 -1.717 4.321", "H 4.290 1.570 -1.089", "H 2.908 1.754 -1.772", "H -2.760 -1.492 -2.504", "H -1.518 -2.025 4.196", "H -2.409 -0.548 -1.318", "H -0.179 2.078 -0.986", "H -1.399 1.483 -0.245"], "the products' complex": ["O -1.474 0.376 1.377", "Ga -1.576 1.088 -0.314", "O -0.651 0.163 -1.615", "O 1.808 2.483 0.344", "As -1.979 -2.795 0.043", "F -3.305 1.332 -0.857", "F -0.903 2.797 -0.157", "O 1.996 0.217 -1.279", "O 1.020 0.751 2.438", "O 2.120 -1.413 1.014", "H -1.626 -0.585 1.333", "H -0.956 0.387 -2.507", "H 1.989 1.742 -0.278", "H 0.880 2.726 0.149", "H -0.822 -3.226 -0.848", "H -2.906 -2.518 -1.134", "H 2.157 -0.957 0.147", "H 2.464 0.156 -2.125", "H 1.022 0.184 -1.497", "H 1.382 1.413 1.807", "H -2.491 -4.218 0.237", "H 1.757 -0.718 1.609", "H 0.094 0.615 2.112"], "intermediate 3": ["O 2.159 0.731 -1.455", "Ga -1.529 1.171 -0.084", "O 0.361 -2.403 -0.396", "O -1.143 -0.442 0.802", "As -3.306 2.670 0.606", "F -1.651 0.675 -1.883", "F 0.154 1.976 -0.100", "O 2.729 -1.146 0.538", "O 0.339 -0.956 -2.769", "O 0.964 -0.257 2.509", "H 1.610 0.142 -2.024", "H 1.250 -2.120 -0.085", "H -0.415 -0.366 -2.554", "H 2.198 -0.796 1.291", "H -2.939 2.512 2.079", "H -4.323 1.532 0.664", "H 1.488 1.247 -0.958", "H -1.917 -0.772 1.284", "H 2.622 -0.462 -0.165", "H -0.243 -1.748 0.034", "H 0.356 -1.582 -2.006", "H 1.073 0.675 2.750", "H 0.164 -0.279 1.921"]}, "notes_on_the_results": {"doubts": ["For saddle 3: the surface is so flat that the vibrations don't confirm it as a saddle."]}, "run_times": ["search by a learned potential (OrbMol-v2) plus a model of solvation, 6 runs (11 to 23 atoms): 94 to 1,328 s each on 16 vCPUs (AMD EPYC).", "convergence of saddles, with the descents to their ends, by B3LYP-D4 in C-PCM water, in PySCF, 6 runs (23 atoms): 316 to 1,092 s each on 8 vCPUs (AMD EPYC, Intel Xeon).", "relaxation of the lowest candidates by B3LYP-D4 in C-PCM water, in PySCF, 7 runs (23 atoms): 180 to 521 s each on 8 vCPUs (AMD EPYC, Intel Xeon).", "vibrations by B3LYP-D4 in C-PCM water, in PySCF, 9 runs (23 atoms): 583 to 762 s each on 16 vCPUs (AMD EPYC, Intel Xeon).", "def2-TZVPD single points in PySCF, in four functionals in SMD water, and in ωB97M-V also in C-PCM and a vacuum, 16 runs (2 to 23 atoms): 11 to 1,484 s each on 4 vCPUs (AMD EPYC, Intel Xeon).", "relaxation of the lowest candidates by B3LYP-D4 in C-PCM water, in PySCF, 8 runs (2 to 12 atoms): 12 to 180 s each on 4 vCPUs (AMD EPYC, Intel Xeon).", "vibrations by B3LYP-D4 in C-PCM water, in PySCF, 7 runs (2 to 12 atoms): 7 to 272 s each on 4 vCPUs (AMD EPYC, Intel Xeon).", "search by a learned potential (OrbMol-v2) plus a model of solvation, 3 runs (2 to 9 atoms): 11 to 130 s each on 4 vCPUs (AMD EPYC)."]}